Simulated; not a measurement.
{"formula": "KAgBeBr4", "space_group": "P2_1/m", "property": "Bader charges", "method": {"name": "r²SCAN+rVV10, with Bader's analysis of the density", "program": "our DFT code", "known_error": "In our tests on over 100 crystals, our DFT code's and VASP's mean charges of an element differed by 0.01 e in the median, and by about 0.3 e at most, in perchlorates, where our DFT code's match a calculation with all the electrons."}, "notes": ["Sites are numbered by element in the order of the structure's list, and are given only where an element's atoms differ by 0.05 e or more.", "A Bader charge is not an oxidation state: in a salt it's usually smaller, and in an alloy it also counts how the atoms share the space.", "Our own script averages the atoms' charges, and gives any maximum of the density on a bond between two like atoms of a non-metal or metalloid to those atoms.", "The remaining notes are on the crystal's structure and ground state.", "r²SCAN+rVV10 puts Cu's and Ag's filled d levels too high, so such a compound's gap is typically 1 to 2 eV too narrow, and can close."], "structure": {"cell": {"a": 6.481, "b": 7.138, "c": 8.536, "beta": 107.21}, "sites": [["K", "2e", 0.2444, 0.25, 0.4327], ["Ag", "2e", 0.2807, 0.25, 0.9507], ["Be", "2e", 0.7078, 0.25, 0.8139], ["Br", "2e", 0.8824, 0.25, 0.6307], ["Br", "2e", 0.9289, 0.25, 0.0608], ["Br", "4f", 0.4893, 0.0069, 0.7751]], "relaxed_in": "r²SCAN+rVV10", "starting_structure": "a calculated one from the Alexandria database"}, "values": {"mean_charges_e": {"K": 0.86, "Ag": 0.55, "Be": 1.69, "Br": -0.77}, "charges_of_unlike_sites_e": {"Br1": -0.83, "Br2": -0.75, "Br3": -0.76}, "mean_basin_volumes_Å3": {"K": 21.8, "Ag": 20.6, "Be": 2.1, "Br": 36.0}}, "ground_state": {"method": "r²SCAN+rVV10", "program": "our DFT code", "energy_above_hull_meV_per_atom": 21, "magnetic_order": "none"}, "run_times": {"this_property": ["Our DFT code, r²SCAN+rVV10 single point with Bader charges (14 atoms, 120 k-points): 17 s on 16 vCPUs (Intel Xeon)."]}}